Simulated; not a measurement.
{"formula": "Ta2W2Ru", "space_group": "I4/mmm", "property": "plasma frequency and Fermi velocity", "method": {"name": "r²SCAN", "program": "The DFT code and BoltzTraP2 26.3.1", "known_error": "In our tests on 28 metals, its plasma frequencies missed the measured ones by 13% in the median and were mostly too high, most of all in the magnets Fe and FeSn, at 1.7 and 2.6 times the measured."}, "notes": ["BoltzTraP2 interpolated the bands from 1624 irreducible k-points. The sums over the Fermi surface are at 300 K, without spin–orbit coupling. The plasma frequency is Drude's, unscreened. All electrons are taken to have one mean free path λ, which isn't calculated. Correlations that make electrons heavier are left out."], "values": {"plasma_frequency_eV": 4.73, "rms_fermi_velocity_1e5_m_per_s": 4.61, "resistivity_times_mean_free_path_1e-16_ohm_m2": 12.1, "lowest_plasma_frequency_eV": 4.25, "highest_plasma_frequency_eV": 4.95, "resistivity_times_mean_free_path_along_best_axis_1e-16_ohm_m2": 10.9, "resistivity_times_mean_free_path_along_worst_axis_1e-16_ohm_m2": 15.3}, "structure": {"cell": {"a": 3.185, "c": 15.976}, "sites": [["Ta", "4e", 0, 0, 0.401], ["W", "4e", 0, 0, 0.2017], ["Ru", "2a", 0, 0, 0]], "relaxed_in": "r²SCAN", "starting_structure": "a calculated one from the Alexandria database"}, "ground_state": {"method": "r²SCAN", "program": "dft", "energy_above_hull_meV_per_atom": 23, "magnetic_order": "none"}, "notes_on_the_results": {"notes": ["The plasma frequency is 4.95 eV in the ab plane and 4.25 along c, with a root mean square of 4.73. On their own k-mesh, these sums have 0.65 states per eV and atom at the Fermi level.", "The resistivity times λ is 10.9 × 10⁻¹⁶ Ω m² in the ab plane and 15.3 along c, with a harmonic mean of 12.1."]}, "run_times": {"this_property": ["r²SCAN single point with band energies, 6 runs (5 atoms, 576 k-points): from 10 s (bands at 87 k-points) to 23 s (bands at 320 k-points) on 4 vCPUs (AMD EPYC), summing to 98 s.", "r²SCAN single point with band energies (5 atoms, 576 k-points, bands at 1,624 k-points): 11 s on 16 vCPUs (AMD EPYC).", "BoltzTraP2, band interpolation and Boltzmann transport, 4 runs (5 atoms, 6 bands): from 9 s (244 irreducible k-points) to 24 s (1,624 irreducible k-points) on 4 vCPUs (AMD EPYC), summing to 53 s.", "Together these used 13 vCPU-minutes."]}}